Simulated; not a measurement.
{"formula": "SrRh3Si2", "space_group": "Imma", "property": "relaxed structure and formation energy", "method": {"name": "r²SCAN", "program": "dft", "known_error": "On alloys and other crystals with few anions or none in our tests, it missed measured formation enthalpies by 0.05 eV per atom and volumes by 1.5% on average. Its competing phases and elements may have used any of our builds. Put on one zero, their energies agreed within 0.13 meV per atom in nine of ten, but about one magnetic run in fifty ended in another state."}, "notes": ["A learned potential took the relaxation's first steps, and DFT finished it. No distortion of lower symmetry was looked for, except any that an order of spins or orbitals brings, so the crystal may be unstable against one.", "The hull is built from a list of measured and predicted phases of these elements, in the same method. Most of those were relaxed by a learned potential and then loosely by DFT, which in a few left the potential's cell as it was.", "In our tests the cohesive energies of 22 transition metals missed by 0.4 eV per atom on average, and a compound carries its elements' errors in proportion.", "The states at the Fermi level are averaged over about 0.1 eV.", "A label such as Rh1 counts that element's sites, in the structure's order.", "The formation energy is relative to fcc Sr (ferromagnetic in r²SCAN, unlike the real metal; the moments lower that metal by about 8 meV per Sr atom), fcc Rh and diamond Si."], "values": {"formation_energy_eV_per_atom": -0.955, "energy_above_hull_meV_per_atom": 0, "cohesive_energy_eV_per_atom": 5.53, "band_gap_eV": 0.0, "states_at_fermi_level_per_eV_per_atom": 0.34, "unenhanced_sommerfeld_coefficient_mJ_per_K2_per_mol_of_atoms": 0.8, "density_g_per_cm3": 7.61, "volume_Å3_per_atom": 16.46, "magnetic_order": "none", "dimensions_of_bonding": 3, "is_polar": false, "nearest_neighbours_Å": {"Rh–Si": 2.4, "Sr–Rh": 3.18}, "neighbours": {"Sr": "12 Rh at 3.18 to 3.53 Å, 6 Si (2 at 3.21, 2 at 3.26 and 2 at 3.42 Å) and 2 Sr at 3.53 Å", "Rh1": "4 Si at 2.46 Å, 4 Rh at 2.86 Å and 4 Sr (2 at 3.22 and 2 at 3.46 Å)", "Rh2": "4 Si (2 at 2.40 and 2 at 2.42 Å), 5 Rh (2 at 2.86, 2 at 2.88 and 1 at 3.07 Å) and 4 Sr (2 at 3.18 and 2 at 3.53 Å)", "Si": "6 Rh (2 at 2.40, 2 at 2.42 and 2 at 2.46 Å), 2 Si at 2.77 and 3.41 Å and 3 Sr (1 at 3.21, 1 at 3.26 and 1 at 3.42 Å)"}, "lowest_mixture_of_other_formulas": [{"formula": "Sr2Rh12Si7", "space_group": "P-6", "share_of_atoms": 0.389, "formation_energy_eV_per_atom": -0.875, "structure_is_from": "Alexandria"}, {"formula": "Sr4Rh9Si5", "space_group": "R-3m", "share_of_atoms": 0.333, "formation_energy_eV_per_atom": -0.829, "structure_is_by_analogy": true}, {"formula": "SrRh2Si2", "space_group": "I4/mmm", "share_of_atoms": 0.278, "formation_energy_eV_per_atom": -0.983, "structure_is_by_analogy": true}], "energy_above_that_mixture_meV_per_atom": -66}, "structure": {"cell": {"a": 7.038, "b": 9.883, "c": 5.679}, "sites": [["Sr", "4e", 0, 0.25, 0.7249], ["Rh", "4c", 0.25, 0.25, 0.25], ["Rh", "8f", 0.282, 0, 0], ["Si", "8h", 0, 0.0775, 0.2032]], "relaxed_in": "r²SCAN", "before_relaxation": {"source": "a calculated one, made by putting other elements into a structure from the Materials Project or the Crystallography Open Database and relaxing it with the learned potential PET-OMat", "space_group": "Imma", "cell": {"a": 7.11, "b": 9.94, "c": 5.709}, "sites": [["Sr", "4e", 0, 0.25, 0.7284], ["Rh", "4c", 0.25, 0.25, 0.25], ["Rh", "8f", 0.2806, 0, 0], ["Si", "8h", 0, 0.0782, 0.2058]]}}, "notes_on_the_results": {"notes": ["Another structure of this formula, one from Alexandria in space group P6/mmm, lies 25 meV per atom above the crystal.", "The relaxed crystal is itself among the listed phases, one from our own calculations.", "No lower state came from starting with parallel or opposed spins."]}, "run_times": {"relaxation_and_ground_state": ["The learned potential PET-MAD, first guess at the structure, which DFT may not use (12 atoms): 14 s on 4 vCPUs (AMD EPYC).", "r²SCAN single point, 11 runs: from 6 s (12 atoms, 180 k-points, light settings) to 89 s (24 atoms, 80 k-points, spin-polarised, light settings) on 4 vCPUs, summing to 4.9 min.", "r²SCAN single point (24 atoms, 90 k-points, spin-polarised, light settings): 14 s on 16 vCPUs (AMD EPYC).", "r²SCAN relaxation (12 atoms, 192 k-points, 5 steps): 23 s on 4 vCPUs (Intel Xeon 6975P-C).", "r²SCAN single point with band energies (12 atoms, 240 k-points, bands at 188 k-points): 8 s on 16 vCPUs (AMD EPYC).", "Together these used 28 vCPU-minutes."]}}